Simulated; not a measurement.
{"formula": "La6Fe", "space_group": "Pnma", "property": "magnetic ground state among collinear orders", "method": {"name": "r²SCAN", "program": "dft", "known_error": "On metals of V to Ni other than oxides and halides in our tests, it told rightly whether a magnet has a net moment or is an antiferromagnet in 82 of 96, made strong magnets' net moments 14% too large on average, and gave moments to 13 of 22 that have no magnetic order. Its competing phases and elements may have used any of our builds. Put on one zero, their energies agreed within 0.13 meV per atom in nine of ten, but about one magnetic run in fifty ended in another state."}, "notes": ["The moments are spins alone, and a site's is that within a sphere whose radius is about 0.4 of its atom's shortest bond.", "A label such as La1 counts that element's sites, in the structure's order.", "Moments that are too large can reverse the polarisation's sign, as they do in iron.", "r²SCAN puts the magnetic metals Cr, Fe and Co too low in energy beside many of their compounds, so one that has been made can seem unstable, most of all where that element is among its competing phases.", "In our tests r²SCAN made most magnetic metals' net moments too large, a few by over half. A weak moment can be several times too large, and even a large one may not be real."], "caution": "Some of these results are doubtful; see the notes after them.", "structure": {"cell": {"a": 12.593, "b": 11.598, "c": 6.749}, "sites": [["La", "4c", 0.0075, 0.25, 0.239], ["La", "4c", 0.241, 0.25, 0.5943], ["La", "8d", -0.0019, 0.5757, 0.2466], ["La", "8d", 0.2482, 0.5864, 0.5767], ["Fe", "4c", 0.3923, 0.25, 0.9174]], "relaxed_in": "r²SCAN", "starting_structure": "a calculated one from the Alexandria database"}, "values": {"magnetic_order": "ferromagnetic", "kind_of_order_is_decided_in_this_method": true, "net_moment_μB_per_formula_unit": 1.88, "magnetisation_T": 0.089, "site_moments_μB": {"La1": 0.05, "Fe": 1.35}, "spin_polarisation_at_fermi_level_percent": -3, "list_of_orders": [{"order": "parallel spins", "energy_meV_per_magnetic_atom": 0}, {"order": "spins opposed in none of the Fe–Fe pairs at 6.50 Å, half at 6.69 Å and none at 6.75 Å", "energy_meV_per_magnetic_atom": 24}, {"order": "spins opposed in all of the Fe–Fe pairs at 6.50 Å, none at 6.69 Å and none at 6.75 Å", "energy_meV_per_magnetic_atom": 36}, {"order": "spins opposed in none of the Fe–Fe pairs at 6.50 Å, all at 6.69 Å and none at 6.75 Å", "energy_meV_per_magnetic_atom": 43}]}, "ground_state": {"method": "r²SCAN", "program": "dft", "energy_above_hull_meV_per_atom": 102}, "notes_on_the_results": {"notes": ["By their coarse meshes of k-points, the list's energies can be several meV off.", "The polarisation is averaged over about 0.1 eV, and is negative since it favours the minority spin.", "This is the lowest state found from 20 collinear starts. The list's distances and energies, per Fe, are from rougher runs with fewer k-points, on the structure relaxed from parallel spins. With the two compared states relaxed and with the full k-points, the best other state lies 14.7 meV per Fe higher. The list leaves out further states, from +45 up."]}}